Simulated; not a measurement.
{"formula": "Pt2InAl", "space_group": "P6_3/mmc", "property": "plasma frequency and Fermi velocity", "method": {"name": "r²SCAN", "program": "The DFT code and BoltzTraP2 26.3.1", "known_error": "In our tests on 28 metals, its plasma frequencies missed the measured ones by 13% in the median and were mostly too high, most of all in the magnets Fe and FeSn, at 1.7 and 2.6 times the measured."}, "notes": ["BoltzTraP2 interpolated the bands from 768 irreducible k-points. The sums over the Fermi surface are at 300 K, without spin–orbit coupling. The plasma frequency is Drude's, unscreened. All electrons are taken to have one mean free path λ, which isn't calculated. Correlations that make electrons heavier are left out."], "structure": {"cell": {"a": 4.146, "c": 9.221}, "sites": [["Pt", "4f", "1/3", "2/3", 0.5929], ["In", "2c", "1/3", "2/3", 0.25], ["Al", "2a", 0, 0, 0]], "relaxed_in": "r²SCAN", "starting_structure": "a calculated one from the Alexandria database"}, "values": {"plasma_frequency_eV": 5.79, "rms_fermi_velocity_1e5_m_per_s": 9.27, "resistivity_times_mean_free_path_1e-16_ohm_m2": 14.4, "lowest_plasma_frequency_eV": 4.88, "highest_plasma_frequency_eV": 6.2, "resistivity_times_mean_free_path_along_best_axis_1e-16_ohm_m2": 12.9, "resistivity_times_mean_free_path_along_worst_axis_1e-16_ohm_m2": 18.8}, "ground_state": {"method": "r²SCAN", "program": "dft", "energy_above_hull_meV_per_atom": 75, "magnetic_order": "none"}, "notes_on_the_results": {"notes": ["The plasma frequency is 6.20 eV in the ab plane and 4.88 along c, with a root mean square of 5.79. On their own k-mesh, these sums have 0.26 states per eV and atom at the Fermi level.", "The resistivity times λ is 12.9 × 10⁻¹⁶ Ω m² in the ab plane and 18.8 along c, with a harmonic mean of 14.4."]}, "run_times": {"this_property": ["r²SCAN single point with band energies, 2 runs (8 atoms, 500 k-points): 15 s (bands at 48 k-points) and 17 s (bands at 120 k-points) on 4 vCPUs (AMD EPYC).", "r²SCAN single point with band energies, 5 runs (8 atoms, 500 k-points): from 5 s (bands at 312 k-points) to 12 s (bands at 768 k-points) on 16 vCPUs (AMD EPYC), summing to 47 s.", "BoltzTraP2, band interpolation and Boltzmann transport, 4 runs (8 atoms, 5 bands): from 12 s (48 irreducible k-points) to 20 s (768 irreducible k-points) on 4 vCPUs (AMD EPYC), summing to 58 s.", "Together these used 19 vCPU-minutes."]}}